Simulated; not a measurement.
{"formula": "PtSb2", "space_group": "Pa-3", "property": "Seebeck coefficient against doping and temperature", "of": {"carriers": "electrons"}, "method": {"name": "Boltzmann equation at a constant relaxation time, on r²SCAN's bands with spin–orbit coupling", "program": "The DFT code and BoltzTraP2 26.3.1", "known_error": "In our tests on six undoped semimetals at 300 K, it had the wrong sign in four, and missed the measured coefficients by 9 to 177 μV/K. In later tests with the DFT code on ScAs and WSi₂, whose bands overlap by over 1 eV, it had the right signs, and missed their small coefficients by up to 7 μV/K. In our tests on 18 doped crystals with gaps under 1 eV in r²SCAN, it missed 76 measured coefficients by 24 μV/K in the median, and nine in ten by under 100."}, "notes": ["BoltzTraP2 interpolated the bands from 350 k-points that symmetry leaves distinct, and misses further points near the edges by about 1 meV.", "In an intermetallic compound of a transition metal, HSE06 can make the gap far too wide.", "Each mass is that of one parabolic band with as many electrons and the same conductivity or Seebeck coefficient. Those are of the electrons alone, and count the undoped crystal's own among them.", "While one sign of carrier conducts, the coefficient depends on how the relaxation time changes with energy, and not on its length. The second set of values has scattering in proportion to the density of states, which in doped crystals missed measurements by more, nearly always falling short, and sometimes had the wrong sign.", "Doping only moves the Fermi level in the static crystal's bands, which is crude at 10²¹ per cm³. Phonon drag and polarons are left out, and whether the crystal can be so doped or so heated isn't calculated."], "caution": "Some of these results are doubtful; see the notes after them.", "structure": {"cell": {"a": 6.504}, "sites": [["Pt", "4a", 0, 0, 0], ["Sb", "8c", 0.3755, 0.3755, 0.3755]], "relaxed_in": "r²SCAN", "starting_structure": "a measured one from the Crystallography Open Database"}, "values": {"net_doping_per_cm3": [1e+18, 1e+19, 1e+20, 1e+21], "seebeck_coefficient_microvolt_per_K": {"300 K": [40, -53, -113, -41], "600 K": [61, 42, -97, -79], "900 K": [45, 38, -28, -109]}, "seebeck_coefficient_with_scattering_by_density_of_states_microvolt_per_K": {"300 K": [-21, -31, -43, -18], "600 K": [-6, -11, -47, -36], "900 K": [-3, -6, -28, -50]}, "conductivity_over_relaxation_time_1e18_per_ohm_m_s": {"300 K": [2.2, 2.3, 8.9, 65], "600 K": [9.2, 9.1, 11, 64], "900 K": [20, 20, 20, 63]}, "undoped_seebeck_coefficient_microvolt_per_K": {"300 K": 51, "600 K": 63, "900 K": 45}, "undoped_seebeck_coefficient_with_scattering_by_density_of_states_microvolt_per_K": {"300 K": -20, "600 K": -5, "900 K": -3}, "undoped_conductivity_over_relaxation_time_1e18_per_ohm_m_s": {"300 K": 2.2, "600 K": 9.2, "900 K": 20}, "undoped_carriers_of_each_sign_per_cm3": {"300 K": 9e+18, "600 K": 4.8e+19, "900 K": 1.2e+20}, "fermi_level_above_the_conduction_band_bottom_eV": {"300 K": [0.01, 0.02, 0.1, 0.32], "600 K": [0.02, 0.02, 0.08, 0.31], "900 K": [0.03, 0.03, 0.06, 0.29]}, "conductivity_mass_in_electron_masses": {"300 K": [0.24, 0.25, 0.32, 0.43], "600 K": [0.33, 0.33, 0.35, 0.44], "900 K": [0.38, 0.38, 0.39, 0.45]}, "seebeck_mass_in_electron_masses": {"300 K": [0.66, 0.7, 0.93, 1.4], "600 K": [0.99, 1.0, 1.1, 1.4], "900 K": [1.2, 1.2, 1.2, 1.4]}, "highest_power_factor_over_relaxation_time_1e10_W_per_m_K2_s": {"300 K": 13, "600 K": 41, "900 K": 75}, "doping_at_that_power_factor_per_cm3": {"300 K": 3e+20, "600 K": 7e+20, "900 K": 1e+21}, "seebeck_coefficient_at_that_power_factor_microvolt_per_K": {"300 K": -76, "600 K": -91, "900 K": -109}, "with_a_coefficient_of_at_least_100_microvolt_per_K": {"highest_power_factor_over_relaxation_time_1e10_W_per_m_K2_s": {"300 K": 12, "600 K": 41}, "doping_at_that_power_factor_per_cm3": {"300 K": 1e+20, "600 K": 6e+20}, "seebeck_coefficient_at_that_power_factor_microvolt_per_K": {"300 K": -100, "600 K": -100}}, "gap_of_these_bands_eV": 0.01}, "ground_state": {"method": "r²SCAN", "program": "dft", "energy_above_hull_meV_per_atom": 0, "magnetic_order": "none"}, "notes_on_the_results": {"notes": ["The undoped crystal's own electrons and holes change the coefficient by 10 μV/K or more up to 10¹⁹ per cm³ at 300 K, up to 10²⁰ at 600 K and up to 10²⁰ at 900 K, and the second set's often at heavier doping and lower temperature too. Those values, of which some even have their sign reversed, hang on the gap, and on giving electrons and holes the same relaxation time. HSE06 gives these bands a gap of 0.11 eV.", "The bands have a gap of 0.01 eV, against a gap or overlap of under 0.05 eV without spin–orbit coupling. A narrow gap or an overlap can change much with the method, and these results with it.", "Within 0.3 eV of their bottom, the conduction bands have minima at R (one valley, shared by 3 bands), at Γ (one valley, shared by 2 bands, 0.04 eV higher), at R (one valley, 0.13 eV higher) and at Γ (one valley, 0.16 eV higher). Valleys with a barrier of under 15 meV between them count as one.", "If the real crystal has a gap, even HSE06 may leave it too narrow or closed, since the structure was relaxed without one, which can move the bonds that set it.", "The undoped values hang on the gap, and the coefficient above all on the assumption that electrons and holes have the same relaxation time. At 300, 600 and 900 K the two sets disagree even in its sign, so the bands alone don't settle it.", "The highest power factor is sought among the dopings of 10¹⁷ to 10²¹ per cm³ that give the coefficient the carriers' own sign, and leave the Fermi level within 0.5 eV of the gap. At 900 K it is still rising at one of those limits. At 300 and 600 K its coefficient is under 100 μV/K in size, so the carriers' own conduction of heat would leave a poor thermoelectric.", "The remaining notes are on the crystal's structure and ground state.", "The ground state's bands, in r²SCAN, touch or overlap only slightly, and that functional can close a real gap."]}, "run_times": {"this_property": ["r²SCAN+SOC single point with band energies, 4 runs (12 atoms, 250 k-points): from 20 s (bands at 15 k-points) to 78 s (bands at 166 k-points) on 16 vCPUs (AMD EPYC), summing to 3.2 min.", "BoltzTraP2, band interpolation and Boltzmann transport (12 atoms, 9 bands, 350 irreducible k-points): 7 s on 4 vCPUs (AMD EPYC).", "BoltzTraP2, band interpolation and search for valleys (12 atoms, 9 bands, 350 irreducible k-points): 7 s on 4 vCPUs (AMD EPYC).", "Together these used 53 vCPU-minutes."]}}